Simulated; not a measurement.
{"property": "core-level binding energies and their shifts (XPS)", "surface": "α-cristobalite SiO₂(101) with 4.9 single silanols per nm²", "species": "What this step leaves on the surface.", "step": "First ligand exchange, on α-cristobalite SiO₂(101) with 4.9 single silanols per nm²: Co(iPr-amd)₂ binds at O–H and loses iPr-amd as HiPr-amd", "equation": "O–H* + Co(iPr-amd)₂ → O–Co(iPr-amd)* + HiPr-amd", "notation": "A star marks what is bound to the surface. iPr-amd is N,N'-diisopropylacetamidinato.", "molecules": ["Co(iPr-amd)₂, bis(N,N'-diisopropylacetamidinato)cobalt", "HiPr-amd, N,N'-diisopropylacetamidine"], "structure_from": "r²SCAN+rVV10 in our DFT code relaxed it, after a search with a learned potential. In that functional the step's energy is -0.52 eV, where a negative one is downhill. That doesn't show that the step occurs, and the product may have lower forms.", "series": ["Core levels after a step on several surfaces: Co(iPr-amd)₂ binds at X–H and loses iPr-amd as HiPr-amd, changing the surface", "Core levels after a step on α-cristobalite SiO₂(101) with 4.9 single silanols per nm²: M(iPr-amd)₂ binds at O–H and loses iPr-amd as HiPr-amd, changing the central atom M", "Core levels after a step on α-cristobalite SiO₂(101) with 4.9 single silanols per nm²: CoL₂ binds at O–H and loses L as HL, changing the ligand L"], "slab": "The slab was cut from the bulk crystal, with two sheets of tetrahedra. Its lowest layers are held at the bulk's places, and their cut bonds are capped with H. Its top was annealed with the learned potential PET-MAD-S 1.6, and r²SCAN+rVV10 then chose among several forms. Here its cell has 64 O, 32 Si, 32 H, Co, 8 C and 2 N in all, on 1.63 nm², which makes 0.61 of the added species per nm².", "definition": "A binding energy is the energy that takes one electron out of that atom's core shell, with the other electrons relaxed and the nuclei held, as in the main line of an X-ray photoelectron spectrum (XPS). It counts from the clean face's vacuum level, with the substrate's own lines held where they are on the clean face, as spectra are aligned in practice. A measured spectrum counts from the sample's Fermi level, and so lies several eV lower, so it's the distances between the lines here, the substrate's included, that compare with one. A shift is this line less the other, so that a positive one is a higher binding energy. Its initial-state part is the change in the depth of the shell's Kohn–Sham level without a hole, and its final-state part is the rest, which is negative where the hole is better screened. Satellites, multiplets and vibrations are left out.", "method": "Plane-wave PAW DFT in VASP 6.6.1, in r²SCAN, HSE06 and PBEsol, all on that one structure, with a cutoff of 450 eV, real-space projectors, Gaussian smearing of 0.05 eV, the Γ point, and the Coulomb kernel cut off across the vacuum. The PAW files are O, Si_GW, H, Co, C and N_GW. Each energy is the difference of two self-consistent total energies, with and without the hole (ΔSCF). The hole is spherical and has no spin, and the rest of the core is frozen. The runs are spin-polarised, with the total moment held at 3 μB. The electron leaves the slab. Our own classical correction turns the thin slab, with a hole in every cell, into a thick solid with one hole. It treats the hole as a charge in a layered dielectric (after Komsa and Pasquarello, Phys. Rev. Lett. 110, 095505, 2013), whose permittivity is the slab's own answer to a field in r²SCAN. With a hole the bands' fillings are held, with few or no empty bands, so VASP's warnings of too few bands and of their order are expected. The energy is minimised until a step gains under 3 meV, or for at most 21 steps (twice, if those still gain over 30), in PBEsol from the ground state's orbitals, and then in each other functional from the last one's. That aims at the state which grows out of the ground state, though where the hole pulls an empty level down, electrons can drift into it. Charges are Bader's, from critic2, and count the hole's own. They're only a rough guide to a shift, since a hole makes its atom's basin swell, and the border between two atoms of one element moves easily. So a species' gain of Bader electrons overstates what the hole draws from the slab, most of all where its atom is bonded to the surface. A bond here is a distance within about 0.4 Å of the sum of two covalent radii.", "scale": "The calculation gives only differences, so each functional is made to match one measured line of each element, which no shift depends on: Co 2p3/2 at 778.06 eV from the Fermi level in CoTe₂ (as given by Shelke et al., 2025), with HSE06 made to match r²SCAN on CoCp(CO)2 gas instead; N 1s at 405.52 eV in NH3 gas (as given by Jana and Herbert, 2023); C 1s at 290.84 eV in CH4 gas (as given by Wang and Chong, 2025); O 1s at 539.9 eV in H2O gas (as given by Ozaki et al., 2016); Si 2p3/2 at 107.1 eV in SiH4 gas (our estimate from the 107.3 eV that Ozaki et al., 2016 give for Si 2p, which we take for the doublet's centre). ", "known_errors": "Our lab check was on OH, water and small molecules on oxides, half of them on TiO₂. r²SCAN missed 14 measured shifts between two lines of one element in one sample by 0.30 eV on average, or 11% of their mean size (HSE06 by 0.31 eV and PBEsol by 0.29 eV), and by 1.1 at most, and had the right sign in 14 of the 14 of 0.2 eV or more. It missed 4 distances between lines of unlike elements by 0.34 eV on average, or 0.16% (HSE06 by 0.26 eV and PBEsol by 0.53 eV), and by 0.5 at most. That met our own marks. It had no case like this one, with such a species on this sort of substrate, so these values' errors may be larger. A transition metal's own line in a compound is less sure: r²SCAN missed 6 measured shifts of Ti, Cr, Fe and Co between gases by 0.45 eV on average, or 18% (HSE06 by 0.30 eV). The scale of Co is set in a metallic crystal, and carries over to other materials less well. On such scales r²SCAN's binding energies of gases were off from measurements by -0.1 to +0.1 eV for Sn, -1.2 to -0.3 eV for Ti, -1.1 to -0.3 eV for Cr, +0.3 to +0.4 eV for Fe and +0.2 to +0.9 eV for Co (at most 0.3%), and no other element was tested. A distance between such a line and another element's has that error too, and shifts between like compounds should be surer. On the molecules by which we chose the PAW files, r²SCAN's shifts differed on average from those of all-electron PySCF, whose whole core relaxes, by 0.04 eV for Co (5%; 2 molecules; 0.17 eV in the final-state part alone), 0.04 eV for N (1%; 8 molecules; 0.02 eV in the final-state part alone), 0.05 eV for C (1%; 10 molecules; 0.03 eV in the final-state part alone), 0.03 eV for O (2%; 8 molecules; 0.05 eV in the final-state part alone) and 0.18 eV for Si (7%; 6 molecules; 0.11 eV in the final-state part alone). In tests on a few insulators and semiconductors, a line moved by 0.03 eV on average and 0.16 at most with the holes twice as far apart, at the same coverage (21 holes, in PBEsol); by 0.03 eV on average and 0.10 at most with a thicker slab (9 holes, in PBEsol); by 0.01 eV on average and 0.08 at most with a finer k-mesh (15 holes, in PBEsol); by 0.03 eV on average and 0.13 at most with a cutoff of 600 eV and exact projectors (9 holes, in r²SCAN). Between our thin slabs of one compound, the distance of the substrate's own lines from each other varies by up to about 0.4 eV (0.7 in SrTiO₃). No shift of a surface species from a free molecule was checked against measurements, and such a one also has the error of the face's vacuum level. The lines are for this coverage, and include the field of the species in the other cells. In three PBEsol tests outside metals, a quarter of the coverage moved a line by 0.14 to 0.37 eV, or 14 to 27% of the species' change to the vacuum level. A line also depends on its structure: bonds 0.02 Å shorter moved one molecule's Hf 4f by 0.22 eV.", "substrate": {"about": "Its own lines are of a hole on one atom near the clean slab's middle, which is only 4 Å under its outermost atoms, moved by their initial-state shifts to the mean of that element's atoms there.", "binding_energy_eV": {"Si 2p3/2": {"r²SCAN": 108.64, "HSE06": 108.69, "PBEsol": 108.4}, "O 1s": {"r²SCAN": 537.97, "HSE06": 537.95, "PBEsol": 537.94}}, "electronic_permittivity_in_the_slab's_middle_in_r²SCAN": 2.2, "change_of_the_vacuum_level_from_the_clean_face's_in_r²SCAN_eV": -0.7}, "lines": [{"line": "Co 2p3/2", "atom": "Co1", "which_is": "Co in C8H17CoN2, bonded to 2 N, and to 2 O of the surface", "atoms_like_it_with_itself": 1, "bond_lengths_ang": {"N": [2.0, 2.03], "surface O": [1.86, 2.19]}, "height_over_the_clean_face's_outermost_heavy_atom_ang": 0.8, "doubt": "Its energy was slow to settle, probably as electrons drifted into a level that the hole pulls down. So every functional's value may include some or all of that transfer, and a measured line may be split, or lie higher. The atom has a moment, so its measured line is split by the hole's spin, and this is only about the mean of those parts. The functionals differ by over 1 eV, which is far more than usual.", "binding_energy_eV": {"r²SCAN": 786.08, "HSE06": 786.77, "PBEsol": 785.62}, "shifts": [{"from": "free CoCp(CO)2's Co bonded to 7 C", "eV": {"r²SCAN": -0.4, "HSE06": 0.3, "PBEsol": -0.81}, "initial-state_part_in_r²SCAN_eV": 0.01, "final-state_part_in_r²SCAN_eV": -0.41}], "in_r²SCAN": {"bader_charge_without_and_with_the_hole_e": [1.23, 1.09], "species'_gain_of_bader_electrons_with_the_hole": 0.28, "moment_without_and_with_the_hole_muB": [2.63, 1.5], "correction_for_the_hole's_images_already_included_eV": 2.26}}, {"line": "N 1s", "atom": "N2", "which_is": "N in C8H17CoN2, bonded to 2 C and Co", "atoms_like_it_with_itself": 2, "bond_lengths_ang": {"C": [1.35, 1.46], "Co": [2.03]}, "hydrogen_bonds": ["accepted from O, 1.91 Å from the H"], "height_over_the_clean_face's_outermost_heavy_atom_ang": 1.9, "binding_energy_eV": {"r²SCAN": 403.27, "HSE06": 403.28, "PBEsol": 403.45}, "shifts": [{"from": "free NH3's N bonded to 3 H", "eV": {"r²SCAN": -2.25, "HSE06": -2.24, "PBEsol": -2.07}, "initial-state_part_in_r²SCAN_eV": 0.71, "final-state_part_in_r²SCAN_eV": -2.96}], "in_r²SCAN": {"bader_charge_without_and_with_the_hole_e": [-1.31, -1.22], "species'_gain_of_bader_electrons_with_the_hole": 0.18, "range_of_the_like_atoms'_initial-state_shifts_from_this_one_eV": [0.0, 0.08], "correction_for_the_hole's_images_already_included_eV": 2.26}}, {"line": "C 1s", "atom": "C3", "which_is": "C in C8H17CoN2, bonded to H, N and 2 C", "atoms_like_it_with_itself": 2, "bond_lengths_ang": {"H": [1.1], "N": [1.46], "C": [1.52, 1.53]}, "height_over_the_clean_face's_outermost_heavy_atom_ang": 2.3, "binding_energy_eV": {"r²SCAN": 291.04, "HSE06": 291.1, "PBEsol": 291.09}, "shifts": [{"from": "free CH4's C bonded to 4 H", "eV": {"r²SCAN": 0.2, "HSE06": 0.26, "PBEsol": 0.25}, "initial-state_part_in_r²SCAN_eV": 1.99, "final-state_part_in_r²SCAN_eV": -1.79}], "in_r²SCAN": {"bader_charge_without_and_with_the_hole_e": [0.42, -0.71], "species'_gain_of_bader_electrons_with_the_hole": 0.11, "range_of_the_like_atoms'_initial-state_shifts_from_this_one_eV": [0.0, 0.08], "correction_for_the_hole's_images_already_included_eV": 2.28}}, {"line": "C 1s", "atom": "C4", "which_is": "C in C8H17CoN2, bonded to 2 N and C", "atoms_like_it_with_itself": 1, "bond_lengths_ang": {"N": [1.31, 1.35], "C": [1.5]}, "height_over_the_clean_face's_outermost_heavy_atom_ang": 2.9, "doubt": "Its energy was slow to settle, probably as electrons drifted into a level that the hole pulls down. So every functional's value may include some or all of that transfer, and a measured line may be split, or lie higher. ", "binding_energy_eV": {"r²SCAN": 291.97, "HSE06": 292.23, "PBEsol": 291.91}, "shifts": [{"from": "free CH4's C bonded to 4 H", "eV": {"r²SCAN": 1.13, "HSE06": 1.39, "PBEsol": 1.07}, "initial-state_part_in_r²SCAN_eV": 3.34, "final-state_part_in_r²SCAN_eV": -2.21}], "in_r²SCAN": {"bader_charge_without_and_with_the_hole_e": [1.17, -0.2], "species'_gain_of_bader_electrons_with_the_hole": 0.17, "correction_for_the_hole's_images_already_included_eV": 2.29}}, {"line": "C 1s", "atom": "C5", "which_is": "C in C8H17CoN2, bonded to 3 H and C", "atoms_like_it_with_itself": 4, "bond_lengths_ang": {"H": [1.09, 1.09, 1.09], "C": [1.52]}, "height_over_the_clean_face's_outermost_heavy_atom_ang": 2.9, "binding_energy_eV": {"r²SCAN": 290.08, "HSE06": 290.09, "PBEsol": 290.1}, "shifts": [{"from": "free CH4's C bonded to 4 H", "eV": {"r²SCAN": -0.76, "HSE06": -0.75, "PBEsol": -0.74}, "initial-state_part_in_r²SCAN_eV": 0.54, "final-state_part_in_r²SCAN_eV": -1.3}], "in_r²SCAN": {"bader_charge_without_and_with_the_hole_e": [-0.01, -1.1], "species'_gain_of_bader_electrons_with_the_hole": 0.07, "range_of_the_like_atoms'_initial-state_shifts_from_this_one_eV": [-0.06, 0.16], "correction_for_the_hole's_images_already_included_eV": 2.34}}, {"line": "C 1s", "atom": "C6", "which_is": "C in C8H17CoN2, bonded to 3 H and C", "atoms_like_it_with_itself": 1, "bond_lengths_ang": {"H": [1.09, 1.09, 1.09], "C": [1.5]}, "height_over_the_clean_face's_outermost_heavy_atom_ang": 4.1, "binding_energy_eV": {"r²SCAN": 290.92, "HSE06": 290.98, "PBEsol": 290.9}, "shifts": [{"from": "free CH4's C bonded to 4 H", "eV": {"r²SCAN": 0.08, "HSE06": 0.13, "PBEsol": 0.06}, "initial-state_part_in_r²SCAN_eV": 1.49, "final-state_part_in_r²SCAN_eV": -1.41}], "in_r²SCAN": {"bader_charge_without_and_with_the_hole_e": [0.02, -1.11], "species'_gain_of_bader_electrons_with_the_hole": 0.12, "correction_for_the_hole's_images_already_included_eV": 2.4}}, {"line": "O 1s", "atom": "O7", "which_is": "surface O bonded to H and Si, and to Co of the species", "atoms_like_it_with_itself": 1, "bond_lengths_ang": {"H": [0.97], "Si": [1.66], "species Co": [2.19]}, "height_over_the_clean_face's_outermost_heavy_atom_ang": 0.0, "binding_energy_eV": {"r²SCAN": 539.16, "HSE06": 539.26, "PBEsol": 538.96}, "shifts": [{"from": "the substrate's own line", "eV": {"r²SCAN": 1.19, "HSE06": 1.31, "PBEsol": 1.02}, "initial-state_part_in_r²SCAN_eV": 1.09, "final-state_part_in_r²SCAN_eV": 0.1}], "in_r²SCAN": {"bader_charge_without_and_with_the_hole_e": [-1.46, -0.9], "correction_for_the_hole's_images_already_included_eV": 2.11}}, {"line": "O 1s", "atom": "O8", "which_is": "surface O bonded to Si, and to Co of the species", "atoms_like_it_with_itself": 1, "bond_lengths_ang": {"Si": [1.57], "species Co": [1.86]}, "height_over_the_clean_face's_outermost_heavy_atom_ang": -0.4, "binding_energy_eV": {"r²SCAN": 535.62, "HSE06": 535.59, "PBEsol": 535.68}, "shifts": [{"from": "the substrate's own line", "eV": {"r²SCAN": -2.35, "HSE06": -2.36, "PBEsol": -2.26}, "initial-state_part_in_r²SCAN_eV": -1.6, "final-state_part_in_r²SCAN_eV": -0.75}], "in_r²SCAN": {"bader_charge_without_and_with_the_hole_e": [-1.48, -0.85], "correction_for_the_hole's_images_already_included_eV": 2.1}}], "agreement_of_the_functionals": {"shifts_whose_sign_they_agree_on": 6, "shifts_whose_sign_they_disagree_on": 1, "other_shifts_within_0.1_eV_of_zero_in_one_or_more": 1, "their_mean_span": "0.27 eV, or 26% of the shifts' mean size"}, "clean_face's_top_atoms'_binding_energies_in_r²SCAN_eV": ["O bonded to H and Si, 0.3 Å deep: 538.52", "O bonded to 2 Si, 1.3 Å deep: 538.13", "O bonded to 2 Si, 1.9 Å deep: 538.04", "O bonded to 2 Si, 2.9 Å deep: 537.98"], "structure": {"about": "In Å, with z along the outward normal. The atoms with lines are numbered, and the rest of the species and the slab's nearest atoms follow.", "cell_ang": [[12.857, 0.0, 0.0], [-2.052, 12.692, 0.0], [0.0, 0.0, 23.0]], "atoms": ["Co1 0.00 0.00 0.00", "N2 0.38 1.67 1.10", "C3 1.49 2.55 1.47", "C4 -0.47 1.21 2.06", "C5 -2.17 -2.02 2.06", "C6 -0.73 1.96 3.33", "O7 1.96 -0.58 -0.79", "O8 -1.19 -0.82 -1.16", "C 1.89 3.40 0.28", "C 2.67 1.72 1.97", "N -1.02 0.07 1.71", "C -2.22 -0.51 2.27", "C -3.45 0.10 1.59", "H 2.13 2.78 -0.58", "H 2.77 4.01 0.51", "H 1.08 4.07 -0.01", "H 1.17 3.22 2.27", "H 3.49 2.37 2.29", "H 2.38 1.09 2.81", "H 3.04 1.07 1.17", "H 0.15 1.92 3.98", "H -0.94 3.01 3.12", "H -1.57 1.53 3.87", "H -2.28 -0.31 3.35", "H -3.07 -2.49 2.47", "H -2.12 -2.24 0.99", "H -1.30 -2.45 2.55", "H -3.39 -0.09 0.52", "H -4.37 -0.34 1.97", "H -3.49 1.18 1.76", "H 2.13 -1.54 -0.75", "Si -1.44 -1.45 -2.58", "Si 2.33 0.15 -2.24", "H -0.87 2.46 -0.10", "O -0.12 4.40 -2.13", "O 1.01 1.01 -2.57", "O -0.96 -0.40 -3.75", "O -0.61 -2.84 -2.77", "O 2.56 -1.00 -3.34", "O 3.60 1.12 -2.11", "H -4.07 2.23 -0.71", "O -2.99 -1.89 -2.88", "O 4.22 5.60 -1.12", "O 2.42 4.54 -2.80", "O -1.62 2.76 -0.67", "H 5.14 5.58 -0.81", "Si 0.95 5.16 -3.07", "Si -0.18 1.01 -3.69", "O -4.95 2.34 -1.09", "Si -1.37 3.37 -2.14", "O 2.48 -3.86 -1.15", "O -4.35 0.30 -2.68", "O 4.76 3.49 -2.65", "Si 3.97 4.89 -2.57"]}, "run_times": ["the ground state of a slab in VASP, in PBEsol and then r²SCAN and then HSE06, with its answer to a field (139 atoms): 2,748 s on 16 vCPUs (Intel Xeon).", "a core hole of a slab in VASP, in PBEsol and then r²SCAN and then HSE06, 8 runs (139 atoms): 1,487 to 2,097 s each on 16 vCPUs (AMD EPYC, Intel Xeon)."]}